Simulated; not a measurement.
{"series": "CHCF* → CCF* + H*, on the clean faces of conductors", "what_changes": "the face", "about": "These values are gathered from the members' own records, and the series may have further members that aren't given here. A pair of members is compared in the methods that have both. The methods disagree on it if two put it in opposite orders, each by more than any stated margin, and it's otherwise too close to tell if one is within that margin. Signs are counted likewise. A percentage is null where the mean size is within the margin. Agreement between methods doesn't show that they're right.", "quantities": [{"quantity": "the reaction's energy, in eV", "methods_and_checks": ["Plane-wave PAW DFT. rev-vdW-DF2 made the structures and vibrations, from starts that learned potentials proposed, and r²SCAN+rVV10, optB88-vdW and RPBE are single points on those structures. optB88-vdW is close kin to rev-vdW-DF2, so their agreement shows little, and RPBE has no dispersion, so it binds large fragments too weakly. A star marks what is adsorbed. Each fragment is alone in its cell on a clean face, where a film that grows is crowded and rough. Energies are electronic, with no zero-point energy unless they say so. Against 9 binding energies of H, O and small molecules on Ru, Rh and Ir, derived from measurements, the mean absolute error was 0.33 eV (29% of the mean size) in rev-vdW-DF2, 0.49 (43%) in r²SCAN+rVV10, 0.33 (29%) in optB88-vdW and 0.29 (25%) in RPBE. In rev-vdW-DF2, all of them were too strong. RPBE's error is mostly that of NH₃ and two alkanes, which it binds too weakly or not at all. In rev-vdW-DF2, 7 differences between them of over 0.2 eV (0.61 on average) were 25% off, and 100% had the right sign. So rev-vdW-DF2 missed our pass mark (0.2 eV and 25%, with differences under 50% off and 85% right in sign). Trends between faces are barely tested. No measured case had a halogen, a precursor or a large ligand, or was on Mo or a compound."], "members": [{"member": "Ir(100)", "rev-vdW-DF2": 0.46, "r²SCAN+rVV10": 0.39, "optB88-vdW": 0.52, "RPBE": 0.5}, {"member": "Ir(111)", "rev-vdW-DF2": 0.77, "r²SCAN+rVV10": 0.73, "optB88-vdW": 0.81, "RPBE": 0.77}], "agreement": {"margin": 0.05, "all methods but RPBE": {"on_each_member's_sign": {"agree": 2, "disagree": 0}, "on_each_pair's_order": {"agree": 1, "disagree": 0}}, "all methods": {"on_each_member's_sign": {"agree": 2, "disagree": 0}, "on_each_pair's_order": {"agree": 1, "disagree": 0}}, "r²SCAN+rVV10 against rev-vdW-DF2": {"on_each_member's_sign": {"agree": 2, "disagree": 0}, "on_each_pair's_order": {"agree": 1, "disagree": 0}, "mean_difference": -0.055, "mean_absolute_difference_as_percent_of_the_mean_size": 8.9, "mean_absolute_difference_in_changes_between_members_as_percent_of_their_mean_size": 9.7}, "optB88-vdW against rev-vdW-DF2": {"on_each_member's_sign": {"agree": 2, "disagree": 0}, "on_each_pair's_order": {"agree": 1, "disagree": 0}, "mean_difference": 0.05, "mean_absolute_difference_as_percent_of_the_mean_size": 8.1, "mean_absolute_difference_in_changes_between_members_as_percent_of_their_mean_size": 6.5}, "RPBE against rev-vdW-DF2": {"on_each_member's_sign": {"agree": 2, "disagree": 0}, "on_each_pair's_order": {"agree": 1, "disagree": 0}, "mean_difference": 0.02, "mean_absolute_difference_as_percent_of_the_mean_size": 3.3, "mean_absolute_difference_in_changes_between_members_as_percent_of_their_mean_size": 12.9}}}, {"quantity": "the barrier, as the rise from the reactants to the highest of them, the top and the products, in eV", "methods_and_checks": ["Plane-wave PAW DFT. rev-vdW-DF2 made the structures and vibrations, from starts that learned potentials proposed, and r²SCAN+rVV10, optB88-vdW and RPBE are single points on those structures. optB88-vdW is close kin to rev-vdW-DF2, so their agreement shows little, and RPBE has no dispersion, so it binds large fragments too weakly. A star marks what is adsorbed. Each fragment is alone in its cell on a clean face, where a film that grows is crowded and rough. Energies are electronic, with no zero-point energy unless they say so. Against 15 barriers of small molecules on Ru, Rh, Ir and NiAl, derived from measurements (three are those of functionals that match molecular beams, one of them RPBE), the mean absolute error was 0.41 eV (46% of the mean size) in rev-vdW-DF2, 0.50 (55%) in r²SCAN+rVV10, 0.35 (39%) in optB88-vdW and 0.16 (18%) in RPBE. On average rev-vdW-DF2 put the 7 from the gas 0.56 eV (77%) too low, the 5 splittings on the surface 0.29 eV (31%) too low and the 3 recombinations 0.28 eV (22%) too high. In rev-vdW-DF2, 29 differences between them of over 0.2 eV (0.87 on average) were 58% off, and 86% had the right sign. So rev-vdW-DF2 missed our pass mark (0.2 eV and 25%, with differences under 50% off and 85% right in sign). RPBE met it. Trends between faces are barely tested. No measured case had a halogen, a precursor or a large ligand, or was on Mo or a silicide."], "members": [{"member": "Ir(100)", "rev-vdW-DF2": 1.16, "r²SCAN+rVV10": 1.16, "optB88-vdW": 1.21, "RPBE": 1.18}, {"member": "Ir(111)", "rev-vdW-DF2": 1.47, "r²SCAN+rVV10": 1.49, "optB88-vdW": 1.57, "RPBE": 1.53}], "agreement": {"margin": 0.05, "all methods but RPBE": {"on_each_member's_sign": {"agree": 2, "disagree": 0}, "on_each_pair's_order": {"agree": 1, "disagree": 0}}, "all methods": {"on_each_member's_sign": {"agree": 2, "disagree": 0}, "on_each_pair's_order": {"agree": 1, "disagree": 0}}, "r²SCAN+rVV10 against rev-vdW-DF2": {"on_each_member's_sign": {"agree": 2, "disagree": 0}, "on_each_pair's_order": {"agree": 1, "disagree": 0}, "mean_difference": 0.01, "mean_absolute_difference_as_percent_of_the_mean_size": 0.8, "mean_absolute_difference_in_changes_between_members_as_percent_of_their_mean_size": 6.5}, "optB88-vdW against rev-vdW-DF2": {"on_each_member's_sign": {"agree": 2, "disagree": 0}, "on_each_pair's_order": {"agree": 1, "disagree": 0}, "mean_difference": 0.075, "mean_absolute_difference_as_percent_of_the_mean_size": 5.7, "mean_absolute_difference_in_changes_between_members_as_percent_of_their_mean_size": 16.1}, "RPBE against rev-vdW-DF2": {"on_each_member's_sign": {"agree": 2, "disagree": 0}, "on_each_pair's_order": {"agree": 1, "disagree": 0}, "mean_difference": 0.04, "mean_absolute_difference_as_percent_of_the_mean_size": 3.0, "mean_absolute_difference_in_changes_between_members_as_percent_of_their_mean_size": 12.9}}}]}